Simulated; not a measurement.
{"formula": "CdZnTe2", "space_group": "P-4m2", "property": "vacancy", "of": {"defect": "Cd vacancy", "charge": 0}, "method": {"name": "r²SCAN+rVV10 supercell, relaxed in a fixed cell", "program": "dft", "known_error": "In 25 pure metals the vacancy's energy was 0.3 eV from the measured one on average and up to 1.1 eV off, and five vacancies other than O's in compounds with a gap were 0.2 to 1.1 eV too low; no alloy or metallic compound was checked, and of magnetic compounds only two oxides, whose O vacancies were 0.3 and 0.9 eV too high."}, "notes": ["It is in a supercell of 64 atoms that repeats every 12.7 Å.", "In the compound the chemical potential of Cd is at most its element's, and wherever it is lower, the vacancy costs less by as much.", "A hybrid might put the form with bonded anions lowest, since a functional without exact exchange favours holes that are spread out. HSE with 34.5% exact exchange and spin–orbit coupling puts the Te–Te pair of CdTe's Cd vacancy 0.52 eV under the tetrahedral form (Kavanagh et al., arXiv:2103.00984).", "This functional tends to spread holes that may really be localised, with a distortion and a deep level, and no starting structure was made to localise a single one.", "Only the neutral defect was calculated, though in a crystal with a gap a charged one may cost less.", "The values leave out spin–orbit coupling.", "The remaining notes are on the crystal's structure and ground state.", "The gap in r²SCAN+rVV10 is typically 20 to 30% too narrow, by our tests.", "With spin–orbit coupling a gap in r²SCAN+rVV10 is usually too narrow, so it needn't be nearer the real one than the gap without."], "caution": "Some of these results are doubtful; see the notes after them.", "values": {"formation_energy_with_its_atom_put_in_its_element_eV": 2.56, "the_same_with_no_atom_moved_eV": 3.03, "element_as": "hcp Cd (space group P6_3/mmc)", "change_of_net_moment_muB": 0.0}, "structure": {"cell": {"a": 4.436, "c": 6.346}, "sites": [["Cd", "1a", 0, 0, 0], ["Zn", "1c", 0.5, 0.5, 0.5], ["Te", "2g", 0, 0.5, 0.2705]], "relaxed_in": "r²SCAN+rVV10", "starting_structure": "an ordered model of a disordered alloy, made by putting other elements into a structure from the Materials Project or the Crystallography Open Database and relaxing it with the learned potential PET-OMat"}, "ground_state": {"method": "r²SCAN+rVV10", "program": "dft", "energy_above_hull_meV_per_atom": 12, "magnetic_order": "none"}, "notes_on_the_results": {"notes": ["Relaxing moves the nearest atoms: 4 Te by 0.29 Å inwards.", "The crystal's gap in r²SCAN+rVV10 is 1.38 eV, and the vacancy leaves 2.0 holes in the valence band or near it. Electrons or holes crowd the band of so small a cell, and an estimate of that, 0.14 eV, has been taken off the energy. Even so, the vacancy's energy can lie 0.5 eV from a lone one's.", "A learned potential (PET-OMat) gave DFT its first guess, and found no other low minimum by pushing the atoms around this vacancy. Two further starting structures for DFT had a new bond between two of the vacancy's anions. Those gave no clearly lower form. Also relaxed: the same site from a starting structure with bonded anions, 0.36 eV higher (its largest move is Te's 0.92 Å and its shortest new contact is Te–Te at 2.83 Å); the same site from a starting structure with bonded anions, 0.52 eV higher (its largest move is Te's 0.77 Å and its shortest new contact is Te–Te at 2.90 Å).", "The remaining notes are on the crystal's structure and ground state.", "Another structure of this formula, one from the Materials Project in space group I-42d, lies 8 meV per atom below the crystal."]}, "run_times": {"this_property": ["The learned potential PET-OMat, relaxations of a supercell with a vacancy (63 atoms, 1 defect position): 25 s on 16 vCPUs (Intel Xeon).", "r²SCAN+rVV10 relaxation in a fixed cell, 4 runs (4 k-points): from 45 s (64 atoms, 4 steps) to 78 s (63 atoms, 7 steps) on 16 vCPUs (AMD EPYC), summing to 3.9 min.", "r²SCAN+rVV10 single point, 8 runs (63 atoms): from 27 s (4 k-points) to 85 s (4 k-points, spin-polarised) on 16 vCPUs (AMD EPYC), summing to 8.3 min.", "r²SCAN+rVV10 single point, 2 runs (4 atoms): 6 s (64 k-points) and 11 s (432 k-points) on 4 vCPUs (AMD EPYC).", "Together these used 3.4 vCPU-hours.", "Its runs, timed or not, include those on the perfect crystal, but not any shared ones behind its element's energy."]}}